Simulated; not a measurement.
{"formula": "Ga0.875Mo0.125P", "space_group": "F-43m", "property": "random alloy", "of": {"alloy": "Ga1-xMoxP", "x": 0.125}, "method": {"name": "r²SCAN on a special quasirandom cell of 64 atoms, at 0 K and without the entropy of mixing", "program": "The DFT code, and icet 4.0 for the arrangement", "known_error": "We have no test on such alloys, and in our tests on eight alloys of two metals, the mixing energy missed the measured or fitted one by 17 meV per atom on average, and by 48 in Cu–Au."}, "notes": ["The cell's spins were started in the antiferromagnetic order that was found for MoP. No other start was tried, so a lower state may exist, and a real alloy's spins may be disordered. The mixing energy is taken from each end member's own lowest state, which for GaP has no moments.", "In our tests on metals, r²SCAN made strong magnets' moments 14% too large on average, and gave moments to many that have no magnetic order, which can also shift a mixing energy.", "Without a U, r²SCAN's gap in a compound with moments on an open d shell can be several times too narrow, or missing.", "The cell holds only 4 Mo atoms, so it is a rough stand-in for a random alloy.", "The distances are means over each shared site's 4 nearest atoms."], "caution": "Some of these results are doubtful; see the notes after them.", "structure": {"cell": {"a": 5.462}, "sites": [[{"Ga": 0.875, "Mo": 0.125}, "4a", 0, 0, 0], ["P", "4c", 0.25, 0.25, 0.25]], "relaxed_in": "r²SCAN", "starting_structure": "one between the relaxed GaP and MoP, both begun in the structure of GaP, which is a measured one from the Crystallography Open Database"}, "values": {"mixing_energy_meV_per_atom": 56.9, "interaction_parameter_eV_per_shared_site": 1.04, "formation_energy_eV_per_atom": -0.386, "net_spin_moment_μB_per_atom": 0.0, "mean_sizes_of_spin_moments_in_atomic_spheres_μB": {"Mo": 0.9}, "density_g_per_cm3": 4.24, "volume_Å3_per_atom": 20.37, "volume_above_vegards_law_percent": 0.7, "mean_nearest_neighbour_distances_Å": {"Ga–P": 2.37, "Mo–P": 2.37}}, "ground_state": {"method": "r²SCAN", "program": "dft", "energy_above_hull_meV_per_atom": 162}, "notes_on_the_results": {"notes": ["Those differ slightly, which adds to the error of any difference between the runs, and can by itself fail a check.", "The cell has no gap in r²SCAN, so HSE06 wasn't run.", "By a learned potential, MoP would distort in this structure and gain 423 meV per atom. Its energy and volume leave that out, while the alloy's cell was free to distort, so the mixing energy may be too low, and the departure from Vegard's law may be the distortion's.", "Among measured and predicted phases the hull is of GaP (F-43m) and MoP (P-6m2), and lies 105 meV per atom below the end members in this structure, from which the mixing energy is taken.", "The mixing energy takes the end members on the cell's own k-points, and would be 56.8 meV per atom with them on their usual meshes. In our tests on small cells of metals, the k-points left errors of up to 4 meV per atom in the mixing energy.", "The structure is the supercell's average, in GaP's symmetry, and the atoms lie up to 0.11 Å from its sites. A learned potential took the relaxation's first steps, and DFT finished it.", "The formation energy is relative to α-Ga, bcc Mo and black P (measured enthalpies usually start from red P or else from white P, which lies higher)."]}, "run_times": {"this_property": ["r²SCAN single point, 2 runs (2 atoms): 5 s (1,024 k-points) and 6 s (6×6×6 k-mesh, spin-polarised) on 4 vCPUs (Intel Xeon).", "r²SCAN relaxation (2 atoms, 6×6×6 k-mesh, 4 steps): 5 s on 4 vCPUs (Intel Xeon).", "r²SCAN single point with band energies, 3 runs (2 atoms, 6×6×6 k-mesh): from 4 s (bands at 69 k-points) to 5 s (bands at 13 k-points) on 4 vCPUs (Intel Xeon), summing to 13 s.", "The learned potential PET-MAD, first guess at the structure, which DFT may not use (2 atoms): 18 s on 4 vCPUs (AMD EPYC).", "r²SCAN single point, 15 runs: from 5 s (2 atoms, 11×11×11 k-mesh, light settings) to 17 s (8 atoms, 432 k-points, spin-polarised, light settings) on 4 vCPUs, summing to 2.5 min.", "r²SCAN single point, 3 runs: from 27 s (2 atoms, 4,608 k-points) to 19 min (64 atoms, 144 k-points, spin-polarised) on 16 vCPUs, summing to 20 min.", "r²SCAN relaxation, 10 runs: from 8 s (4 atoms, 9×9×9 k-mesh, 5 steps) to 36 s (8 atoms, 392 k-points, 8 steps) on 4 vCPUs (Intel Xeon), summing to 3.0 min.", "r²SCAN relaxation, 5 runs (spin-polarised): from 7 s (8 atoms, 256 k-points, 2 steps) to 5.2 min (64 atoms, 36 k-points, 6 steps) on 16 vCPUs, summing to 6.0 min.", "r²SCAN relaxation, 8 runs: from 6 s (2 atoms, 13×13×13 k-mesh, 4 steps) to 6.8 min (8 atoms, 256 k-points, spin-polarised, 18 steps) on 16 vCPUs, summing to 14 min.", "r²SCAN single point, 2 runs (spin-polarised): 43 s (8 atoms, 675 k-points) and 45 s (4 atoms, 2,916 k-points) on 16 vCPUs (Intel Xeon).", "r²SCAN single point with band energies, 6 runs (spin-polarised): from 21 s (8 atoms, 588 k-points, bands at 149 k-points) to 24 min (64 atoms, 144 k-points, bands at 15 k-points) on 16 vCPUs, summing to 71 min.", "The learned potential PET-OMat, relaxations of the shaken end members, with the choice of their supercell (64 atoms): 78 s on 4 vCPUs (Intel Xeon).", "icet and the learned potential PET-OMat, search for a special quasirandom structure, and its relaxation to start DFT from (64 atoms): 68 s on 4 vCPUs (Intel Xeon).", "Together these used 30 vCPU-hours.", "Its runs, timed or not, include those on its pure end members."]}}